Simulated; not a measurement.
{"formula": "InAlN2", "space_group": "Pna2_1", "property": "Seebeck coefficient against doping and temperature", "of": {"carriers": "holes"}, "method": {"name": "Boltzmann equation at a constant relaxation time, on r²SCAN's bands with spin–orbit coupling", "program": "The DFT code and BoltzTraP2 26.3.1"}, "notes": ["BoltzTraP2 interpolated the bands from 138 k-points that symmetry leaves distinct, and misses further points near the edges by about 1 meV.", "Each mass is that of one parabolic band with as many holes and the same conductivity or Seebeck coefficient.", "The values without an axis are for grains of all orientations side by side.", "While one sign of carrier conducts, the coefficient depends on how the relaxation time changes with energy, and not on its length. The second set of values has scattering in proportion to the density of states, which in doped crystals missed measurements by more, nearly always falling short, and sometimes had the wrong sign.", "Doping only moves the Fermi level in the static crystal's bands, which is crude at 10²¹ per cm³. Phonon drag and polarons are left out, and whether the crystal can be so doped or so heated isn't calculated.", "The remaining notes are on the crystal's structure and ground state.", "The gap in r²SCAN is typically 20 to 30% too narrow, by our tests."], "caution": "Some of these results are doubtful; see the notes after them.", "structure": {"cell": {"a": 5.714, "b": 6.646, "c": 5.359}, "sites": [["In", "4a", 0.0908, 0.1235, 0], ["Al", "4a", 0.0761, 0.6256, 0.0028], ["N", "4a", 0.0596, 0.6032, 0.3545], ["N", "4a", 0.1042, 0.147, 0.4061]], "relaxed_in": "r²SCAN", "starting_structure": "a calculated one from the Materials Project"}, "values": {"net_doping_per_cm3": [1e+18, 1e+19, 1e+20, 1e+21], "seebeck_coefficient_microvolt_per_K": {"300 K": [666, 469, 280, 119], "600 K": [773, 575, 378, 192], "900 K": [826, 628, 430, 238]}, "seebeck_coefficient_with_scattering_by_density_of_states_microvolt_per_K": {"300 K": [548, 353, 181, 72], "600 K": [685, 488, 294, 125], "900 K": [751, 553, 356, 171]}, "seebeck_coefficient_by_axis_microvolt_per_K": {"a": {"300 K": [680, 483, 288, 112], "600 K": [771, 573, 375, 188], "900 K": [827, 629, 431, 239]}, "b": {"300 K": [689, 491, 298, 128], "600 K": [784, 586, 388, 198], "900 K": [832, 634, 436, 241]}, "c": {"300 K": [642, 446, 263, 118], "600 K": [766, 568, 372, 190], "900 K": [821, 623, 425, 233]}}, "conductivity_over_relaxation_time_1e18_per_ohm_m_s": {"300 K": [0.013, 0.13, 1.2, 12], "600 K": [0.011, 0.11, 1.1, 11], "900 K": [0.0099, 0.099, 0.99, 9.5]}, "conductivity_over_relaxation_time_by_axis_1e18_per_ohm_m_s": {"a": {"300 K": [0.011, 0.11, 1.2, 11], "600 K": [0.011, 0.1, 1.0, 9.9], "900 K": [0.0091, 0.091, 0.9, 8.6]}, "b": {"300 K": [0.01, 0.1, 1.0, 11], "600 K": [0.01, 0.1, 1.0, 10], "900 K": [0.0093, 0.093, 0.93, 9.0]}, "c": {"300 K": [0.017, 0.17, 1.6, 14], "600 K": [0.013, 0.13, 1.3, 12], "900 K": [0.011, 0.11, 1.1, 11]}}, "fermi_level_below_the_valence_band_top_eV": {"300 K": [-0.12, -0.06, 0.0, 0.09], "600 K": [-0.32, -0.2, -0.08, 0.06], "900 K": [-0.54, -0.37, -0.19, 0.01]}, "conductivity_mass_in_electron_masses": {"300 K": [2.2, 2.2, 2.3, 2.4], "600 K": [2.5, 2.5, 2.5, 2.6], "900 K": [2.8, 2.8, 2.9, 3.0]}, "seebeck_mass_in_electron_masses": {"300 K": [3.8, 3.8, 4.0, 4.5], "600 K": [4.3, 4.4, 4.4, 4.5], "900 K": [4.4, 4.4, 4.4, 4.4]}, "highest_power_factor_over_relaxation_time_1e10_W_per_m_K2_s": {"300 K": 17, "600 K": 40, "900 K": 53}, "doping_at_that_power_factor_per_cm3": {"300 K": 9e+20, "600 K": 1e+21, "900 K": 1e+21}, "seebeck_coefficient_at_that_power_factor_microvolt_per_K": {"300 K": 126, "600 K": 192, "900 K": 238}, "gap_of_these_bands_eV": 2.04}, "ground_state": {"method": "r²SCAN", "program": "dft", "energy_above_hull_meV_per_atom": 14, "magnetic_order": "none"}, "notes_on_the_results": {"notes": ["The bands have a gap of 2.04 eV, against a gap of 2.04 eV without spin–orbit coupling.", "Within 0.3 eV of their top, the valence bands have maxima at Γ (one valley), at Γ (one valley, shared by 2 bands, 0.02 eV lower), at the zone-boundary point k = (0.5, 0, 0) (one valley, 0.17 eV lower), at a point near k = (0.24, 0.5, 0) (2 valleys, 0.20 eV lower) and further off at other points. Here k is in the reciprocal axes of the conventional cell. Valleys with a barrier of under 15 meV between them count as one.", "The highest power factor is sought among the dopings of 10¹⁷ to 10²¹ per cm³ that give the coefficient the carriers' own sign, and leave the Fermi level within 0.5 eV of the gap. At 600 and 900 K it is still rising at one of those limits."], "on_the_method": {"known_error": "In our only tests with gaps over 1 eV in r²SCAN, on three oxides and TiCoSb, whose gaps reach 2.2 eV, it fell short of all 14 measured coefficients, typically by a third."}}, "run_times": {"this_property": ["r²SCAN+SOC single point with band energies, 3 runs (16 atoms, 48 k-points): from 20 s (bands at 29 k-points) to 31 s (bands at 84 k-points) on 16 vCPUs (AMD EPYC), summing to 78 s.", "BoltzTraP2, band interpolation and Boltzmann transport (16 atoms, 20 bands, 138 irreducible k-points): 8 s on 4 vCPUs (AMD EPYC).", "BoltzTraP2, band interpolation and search for valleys (16 atoms, 20 bands, 138 irreducible k-points): 4 s on 4 vCPUs (AMD EPYC).", "Together these used 22 vCPU-minutes."]}}